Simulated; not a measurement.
{"material": "amorphous SiO₂/largely crystalline HfO₂ with an oxide layer of 75% Al and 25% Ca", "family": "dipole layers between amorphous silica and largely crystalline hafnia", "design": {"dopant": "Ca", "codopant": "Al", "share": 75}, "added_cations_1e14_per_cm2": {"Al": 5.44, "Ca": 1.81}, "method": "Learned potentials made this structure. NEP89 quenched the two films, and PET-MAD relaxed them, and then, with every mass set to 25 u, melted the middle of the stack at 5000 K, held it at 3200 K for 4.5 ps, cooled it to 1400 K in 9 ps and then to 100 K, and relaxed it. r²SCAN at 500 eV (PAW, Γ point, dipole correction) then relaxed it for up to 12 steps, towards 0.12 eV/Å. Atoms tagged 0 stayed where the potentials put them, and those tagged 2 moved as one body. The undoped stacks' and crystalline oxides' values were calculated beforehand in the DFT code, with the same PAW files. A threshold shift is the vacuum step of a blank, which is the same stack with a layer of HfO₂, less this stack's.", "check_against_measurements": "This method missed its check: for six elements, differences between mean shifts were 0.32 V off, where 0.25 was allowed and predicting no change gives 0.44. That supports a large change's direction, and not its size. The other quantities are unchecked. Measured with Al alone, in other stacks: +40 mV for each 10¹⁴/cm² (Suarez-Segovia et al., IEEE Electron Device Letters), and +0.12 V for 0.56 nm of its oxide (Zheng et al., IEEE Transactions on Electron Devices, 2022). No measured shift was compared for Ca.", "limits": "There is no silicon channel, gate metal or fixed charge, and the layer was put at the interface by hand. The potentials have no explicit long-range electrostatics. PET-MAD's energies favour large dipoles more than r²SCAN's do, so it probably exaggerates differences between layers. The slab's free faces can set its gap. The melt's height is fixed by an assumed volume for each oxide, which the added thickness mostly repeats.", "note": "This is one small glass. Its step scatters from glass to glass by 0.6 to 1.2 V, depending on the layer, so only the mean of many is a prediction. A state's shares are as the DFT code divides it among the atoms, and another division would give other shares.", "zero_of_the_shifts": "The blank only adds HfO₂ to HfO₂, which should shift nothing, yet its vacuum step lies 0.26 ± 0.05 V from that of the stack with no layer, for an unknown cause. So the zero of these shifts is unsure by about that much, and those from the blank were mostly more negative than the measured ones. This layer's mean shift is negative from the blank and positive from the stack with no layer, so the calculation doesn't show which way it moves a threshold.", "threshold_shift_of_all_cells_V": {"mean": -0.211, "standard_error": 0.076, "cells": 126, "mean_from_the_stack_with_no_layer": 0.06}, "r2SCAN": {"vacuum_step_hafnia_less_silica_eV": -0.562, "slab_gap_eV": 4.172, "highest_filled_state_shares": {"Si": 0.0, "O": 0.95, "Hf": 0.04, "Al": 0.0, "Ca": 0.0}, "lowest_empty_state_shares": {"Si": 0.03, "O": 0.5, "Hf": 0.43, "Al": 0.01, "Ca": 0.02}, "threshold_shift_V": -0.834, "largest_force_left_eV_per_angstrom": 0.073, "dopants": {"Al": {"effective_coordination_number": 3.86, "oxygen_bond_angstrom": 1.761, "share_of_its_oxygens_on_Si": 0.43, "share_of_its_oxygens_on_Hf": 0.52}, "Ca": {"effective_coordination_number": 5.08, "oxygen_bond_angstrom": 2.432, "share_of_its_oxygens_on_Si": 0.45, "share_of_its_oxygens_on_Hf": 0.55}}, "Si_O_Si_bridges": 42, "oxygens_on_one_Si": 12, "O_O_bonds": 0}, "structure_from_the_learned_potentials": {"cell_angstrom": [10.5, 10.5, 28.0], "elements": "Si O O Si O O O O O O O O O O Si O O O O Si O Si O Si O O O Si O O Si O Si Si O O O O O Si O O Si Si Si Si Si O O O O O O Si Si O O O Si Si Si Si O O O O O O Si Si O O O O Hf O O Hf Hf O O Hf O O O O O Hf Hf O O Hf Hf O O Hf O O O O O Hf O O O Hf Hf Hf O O Hf O O O Hf O O O O O O O O Hf O Hf Hf Hf Hf O O O O O O O O Hf Hf Hf Hf O O O O O O Al Ca Al O Al O Al O O Al O O O Ca Al O", "tags": "1001111100110100100000001010110110011001000101000001100100111100111110012212212222211111122211212111212122211212122211221122112121112212122211111111111111111111111", "positions_angstrom": [[5.273, 4.813, 9.534], [6.033, 1.217, 6.083], [3.886, 8.082, 8.399], [2.902, 3.232, 10.755], [0.965, 1.002, 12.347], [1.414, 6.369, 11.472], [10.264, 0.316, 9.747], [6.215, 3.502, 9.547], [4.447, 2.524, 7.809], [1.002, 2.716, 5.046], [3.339, 2.794, 12.235], [7.596, 1.889, 10.99], [8.086, 0.843, 7.769], [1.338, 7.932, 9.418], [3.244, 1.565, 8.339], [6.092, 9.52, 7.615], [1.406, 3.774, 10.838], [9.304, 9.105, 7.818], [6.905, 5.936, 5.811], [1.547, 9.244, 5.65], [5.449, 5.414, 8.062], [9.769, 4.477, 8.279], [0.288, 3.91, 7.178], [2.596, 6.413, 5.773], [6.651, 10.125, 12.297], [10.462, 9.365, 5.371], [7.884, 9.958, 9.968], [6.982, 0.121, 6.785], [5.743, 5.23, 13.091], [3.777, 4.394, 10.041], [2.14, 1.703, 5.661], [10.024, 4.869, 12.202], [6.737, 5.738, 11.868], [4.805, 9.402, 8.586], [7.857, 9.764, 5.717], [8.876, 3.382, 9.143], [5.063, 8.172, 12.765], [8.753, 5.523, 7.588], [1.642, 5.239, 5.175], [2.688, 1.67, 15.929], [5.622, 3.816, 5.91], [9.032, 7.354, 5.754], [8.516, 5.862, 6.024], [7.71, 0.312, 11.349], [4.952, 2.414, 6.259], [0.031, 0.026, 11.364], [9.152, 8.893, 6.182], [4.192, 6.049, 5.753], [2.104, 0.169, 5.109], [2.278, 7.878, 5.068], [9.487, 4.816, 5.163], [2.853, 1.885, 9.848], [0.605, 9.028, 11.607], [5.515, 5.344, 6.426], [2.284, 7.912, 8.15], [5.084, 9.424, 10.193], [2.138, 6.531, 7.328], [2.01, 1.713, 7.297], [8.944, 10.346, 8.808], [1.572, 7.906, 10.988], [0.494, 5.086, 10.978], [7.66, 3.326, 10.249], [3.814, 0.082, 8.177], [1.738, 9.137, 7.253], [10.468, 5.353, 9.474], [9.14, 0.207, 12.154], [5.673, 5.96, 10.614], [3.743, 10.481, 12.258], [4.386, 9.157, 11.662], [0.465, 4.179, 5.588], [3.65, 2.209, 5.311], [7.499, 7.086, 12.247], [7.456, 10.087, 22.888], [2.208, 3.076, 22.905], [7.673, 8.114, 18.833], [2.209, 10.08, 22.893], [4.652, 6.573, 22.954], [2.07, 8.364, 18.648], [6.081, 3.076, 21.414], [9.896, 3.08, 22.951], [7.456, 3.083, 22.881], [0.836, 10.081, 21.421], [9.898, 6.583, 22.945], [1.031, 4.438, 17.087], [3.782, 8.45, 17.44], [8.939, 3.109, 19.302], [3.524, 3.087, 18.488], [5.149, 2.914, 17.181], [7.603, 4.689, 18.685], [2.208, 6.583, 22.904], [4.652, 3.071, 22.949], [0.838, 3.082, 21.43], [2.329, 4.978, 18.757], [6.438, 1.231, 17.216], [10.221, 4.83, 21.136], [5.13, 10.004, 17.65], [2.245, 8.328, 20.941], [1.244, 10.162, 19.366], [6.322, 6.612, 19.332], [6.274, 8.261, 17.36], [7.493, 8.33, 20.936], [8.042, 7.407, 15.885], [10.219, 8.332, 21.13], [1.088, 6.592, 19.221], [2.248, 4.833, 20.948], [8.751, 8.331, 22.518], [3.5, 1.323, 22.526], [7.712, 1.437, 18.856], [3.655, 6.442, 19.134], [7.494, 4.838, 20.932], [2.452, 1.341, 18.93], [4.651, 10.073, 22.952], [8.468, 3.679, 17.024], [9.898, 10.081, 22.944], [8.748, 1.331, 22.515], [7.491, 1.331, 20.93], [0.966, 8.948, 17.166], [3.924, 0.004, 19.078], [10.22, 1.334, 21.131], [4.965, 1.324, 21.13], [9.98, 0.107, 15.16], [10.342, 2.789, 14.761], [4.97, 4.827, 21.139], [3.5, 8.323, 22.527], [6.328, 2.898, 19.198], [4.929, 6.615, 17.607], [8.748, 4.83, 22.518], [10.245, 2.936, 17.696], [6.082, 10.077, 21.419], [1.08, 3.04, 19.309], [8.102, 4.195, 14.207], [8.75, 8.904, 17.283], [2.244, 1.336, 20.942], [4.968, 8.324, 21.136], [3.216, 3.175, 15.751], [7.458, 6.582, 22.897], [1.48, 1.54, 17.029], [0.839, 6.581, 21.427], [6.087, 6.577, 21.424], [3.503, 4.824, 22.532], [10.024, 4.785, 14.154], [3.315, 5.614, 16.811], [6.395, 6.215, 15.661], [3.105, 8.123, 11.381], [6.671, 10.061, 19.212], [9.504, 6.457, 15.042], [7.438, 8.72, 14.613], [6.509, 4.758, 14.652], [7.985, 2.193, 15.315], [10.09, 9.985, 16.805], [7.702, 4.545, 11.307], [0.348, 1.209, 14.204], [5.904, 3.276, 15.382], [2.254, 4.677, 15.797], [5.813, 4.737, 17.691], [8.429, 6.413, 17.993], [6.795, 8.501, 13.047], [1.697, 5.196, 14.26], [3.983, 0.919, 16.544], [2.184, 1.122, 14.47], [3.576, 6.116, 12.831], [2.753, 1.242, 12.75], [9.403, 1.012, 17.69]]}, "structure_after_r2SCAN": {"cell_angstrom": [10.5, 10.5, 28.0], "elements": "Si O O Si O O O O O O O O O O Si O O O O Si O Si O Si O O O Si O O Si O Si Si O O O O O Si O O Si Si Si Si Si O O O O O O Si Si O O O Si Si Si Si O O O O O O Si Si O O O O Hf O O Hf Hf O O Hf O O O O O Hf Hf O O Hf Hf O O Hf O O O O O Hf O O O Hf Hf Hf O O Hf O O O Hf O O O O O O O O Hf O Hf Hf Hf Hf O O O O O O O O Hf Hf Hf Hf O O O O O O Al Ca Al O Al O Al O O Al O O O Ca Al O", "tags": "1001111100110100100000001010110110011001000101000001100100111100111110012212212222211111122211212111212122211212122211221122112121112212122211111111111111111111111", "positions_angstrom": [[5.325, 4.816, 9.532], [6.033, 1.217, 6.083], [3.886, 8.082, 8.399], [2.956, 3.26, 10.706], [1.146, 1.026, 12.3], [1.471, 6.378, 11.442], [10.335, 0.329, 9.719], [6.26, 3.504, 9.554], [4.447, 2.524, 7.809], [1.002, 2.716, 5.046], [3.458, 2.851, 12.166], [7.649, 1.924, 11.008], [8.086, 0.843, 7.769], [1.372, 7.958, 9.435], [3.244, 1.565, 8.339], [6.092, 9.52, 7.615], [1.462, 3.788, 10.732], [9.304, 9.105, 7.818], [6.905, 5.936, 5.811], [1.547, 9.244, 5.65], [5.449, 5.414, 8.062], [9.769, 4.477, 8.279], [0.288, 3.91, 7.178], [2.596, 6.413, 5.773], [6.773, 10.15, 12.308], [10.462, 9.365, 5.371], [7.962, 9.991, 9.988], [6.982, 0.121, 6.785], [5.986, 5.238, 13.078], [3.817, 4.419, 9.986], [2.14, 1.703, 5.661], [10.172, 4.812, 12.21], [6.886, 5.769, 11.808], [4.805, 9.402, 8.586], [7.857, 9.764, 5.717], [8.909, 3.337, 9.093], [5.202, 8.153, 12.723], [8.753, 5.523, 7.588], [1.642, 5.239, 5.175], [3.161, 1.647, 15.803], [5.622, 3.816, 5.91], [9.032, 7.354, 5.754], [8.516, 5.862, 6.024], [7.817, 0.354, 11.365], [4.952, 2.414, 6.259], [0.147, 0.074, 11.345], [9.152, 8.893, 6.182], [4.192, 6.049, 5.753], [2.104, 0.169, 5.109], [2.278, 7.878, 5.068], [9.487, 4.816, 5.163], [2.884, 1.878, 9.853], [0.704, 9.07, 11.61], [5.515, 5.344, 6.426], [2.284, 7.912, 8.15], [5.175, 9.378, 10.163], [2.138, 6.531, 7.328], [2.01, 1.713, 7.297], [8.988, 10.365, 8.802], [1.642, 7.919, 11.0], [0.558, 5.097, 10.945], [7.721, 3.33, 10.224], [3.814, 0.082, 8.177], [1.738, 9.137, 7.253], [10.455, 5.365, 9.47], [9.267, 0.296, 12.137], [5.733, 5.947, 10.623], [3.897, 10.478, 12.171], [4.488, 9.116, 11.628], [0.465, 4.179, 5.588], [3.65, 2.209, 5.311], [7.637, 7.139, 12.119], [8.033, 10.065, 22.777], [2.785, 3.054, 22.795], [8.18, 8.09, 18.727], [2.785, 10.058, 22.782], [5.228, 6.55, 22.844], [2.566, 8.312, 18.527], [6.657, 3.054, 21.303], [10.472, 3.057, 22.841], [8.032, 3.061, 22.771], [1.412, 10.059, 21.311], [10.474, 6.561, 22.834], [1.49, 4.422, 16.979], [4.286, 8.447, 17.375], [9.465, 3.093, 19.193], [4.014, 3.082, 18.368], [5.651, 2.901, 17.141], [8.126, 4.68, 18.578], [2.784, 6.561, 22.793], [5.228, 3.048, 22.838], [1.414, 3.06, 21.32], [2.825, 4.94, 18.641], [6.948, 1.222, 17.098], [10.797, 4.808, 21.025], [5.646, 10.004, 17.5], [2.821, 8.306, 20.831], [1.806, 10.129, 19.248], [6.847, 6.601, 19.224], [6.771, 8.236, 17.249], [8.069, 8.308, 20.826], [8.411, 7.449, 15.766], [10.795, 8.31, 21.019], [1.593, 6.561, 19.112], [2.824, 4.811, 20.838], [9.327, 8.309, 22.408], [4.077, 1.301, 22.416], [8.236, 1.413, 18.749], [4.162, 6.384, 19.014], [8.07, 4.816, 20.822], [2.953, 1.319, 18.821], [5.228, 10.051, 22.841], [8.927, 3.616, 16.924], [10.474, 10.059, 22.834], [9.324, 1.309, 22.405], [8.068, 1.309, 20.819], [1.45, 8.897, 17.061], [4.524, 0.113, 18.929], [10.796, 1.312, 21.021], [5.541, 1.302, 21.02], [10.389, 0.027, 15.077], [10.69, 2.765, 14.772], [5.546, 4.805, 21.028], [4.076, 8.3, 22.417], [6.857, 2.876, 19.094], [5.423, 6.592, 17.487], [9.324, 4.808, 22.408], [10.738, 2.896, 17.577], [6.658, 10.054, 21.308], [1.6, 3.014, 19.194], [8.438, 4.196, 14.154], [9.223, 8.877, 17.154], [2.82, 1.313, 20.831], [5.544, 8.302, 21.026], [3.638, 3.159, 15.612], [8.034, 6.56, 22.787], [1.976, 1.51, 16.926], [1.415, 6.559, 21.316], [6.663, 6.555, 21.314], [4.08, 4.802, 22.421], [10.353, 4.772, 14.148], [3.789, 5.596, 16.671], [6.78, 6.217, 15.583], [3.187, 8.106, 11.379], [7.211, 10.038, 19.091], [9.87, 6.502, 14.907], [7.684, 8.725, 14.512], [6.849, 4.756, 14.587], [8.337, 2.173, 15.212], [10.571, 9.937, 16.718], [7.847, 4.595, 11.209], [0.702, 1.205, 14.193], [6.292, 3.268, 15.313], [2.693, 4.659, 15.687], [6.319, 4.72, 17.611], [8.914, 6.39, 17.841], [6.94, 8.51, 12.994], [2.056, 5.171, 14.167], [4.471, 0.868, 16.341], [2.524, 1.127, 14.378], [3.769, 6.089, 12.781], [2.954, 1.264, 12.648], [9.935, 0.952, 17.629]]}, "run_times": ["melt and quench of 2 cells with the learned potential PET-MAD, 64 runs (163 atoms): 1,989 to 5,285 s each on 4 vCPUs (AMD EPYC, Intel Xeon).", "r²SCAN relaxation, 127 runs (163 atoms): 100 to 832 s each on 16 vCPUs (AMD EPYC, Intel Xeon).", "HSE06 single point, 4 runs (163 atoms): 403 to 799 s each on 16 vCPUs (AMD EPYC, Intel Xeon)."]}